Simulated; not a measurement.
{"formula": "Ba2Mg(BO3)2", "space_group": "R-3m", "property": "Bader charges", "method": {"name": "r²SCAN, with Bader's analysis of the density", "program": "our DFT code", "known_error": "In our tests on over 100 crystals, our DFT code's and VASP's mean charges of an element differed by 0.01 e in the median, and by about 0.3 e at most, in perchlorates, where our DFT code's match a calculation with all the electrons."}, "notes": ["A Bader charge is not an oxidation state: in a salt it's usually smaller, and in an alloy it also counts how the atoms share the space.", "Our own script averages the atoms' charges, and gives any maximum of the density on a bond between two like atoms of a non-metal or metalloid to those atoms.", "The remaining notes are on the crystal's structure and ground state.", "The gap in r²SCAN is typically 20 to 30% too narrow, by our tests."], "structure": {"cell": {"a": 5.352, "c": 16.565}, "sites": [["Ba", "6c", 0, 0, 0.2238], ["Mg", "3a", 0, 0, 0], ["B", "6c", 0, 0, 0.4101], ["O", "18h", 0.1495, 0.8505, 0.5908]], "relaxed_in": "r²SCAN", "starting_structure": "a calculated one from the Open Quantum Materials Database"}, "values": {"mean_charges_e": {"Ba": 1.6, "Mg": 1.78, "B": 2.39, "O": -1.62}, "mean_basin_volumes_Å3": {"Ba": 21.6, "Mg": 4.7, "B": 1.6, "O": 14.3}}, "ground_state": {"method": "r²SCAN", "program": "our DFT code", "energy_above_hull_meV_per_atom": 0, "magnetic_order": "none"}, "notes_on_the_results": {"notes": ["The remaining notes are on the crystal's structure and ground state.", "The crystal's relaxation began in space group C2/m with 11 atoms in the primitive cell, and ended within 0.03 Å of the higher symmetry of space group R-3m."]}, "run_times": {"this_property": ["Our DFT code, r²SCAN single point with Bader charges (11 atoms, 288 k-points): 21 s on 4 vCPUs (AMD EPYC)."]}}